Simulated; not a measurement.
{"step": "IrHF5* → IrF5* + H*", "face": "IrAl(110)", "about": "Part of a network of reactions for the thermal atomic layer deposition of IrAl on itself. The slab was cut from the crystal at rev-vdW-DF2's lattice (a = 3.006 Å), and is 6.5 Å thick, with its lowest 50% of atoms held and Al and Ir outermost. In rev-vdW-DF2 it had the lowest surface energy, by only 1 to 3%, of 8 endings of 5 low-index faces that aren't polar, each in its smallest cell, at chemical potentials midway between those of the film's equilibria with its two neighbouring solids. In rev-vdW-DF2's tests of this slab with Cl, CO and an adatom, a finer k-mesh than the energies' moved an energy of adsorption by up to 0.04 eV (2.2%), a wider cell (where the site was the same) by 0.02 eV (1.0%), and more held layers by 0.08 eV (4.1%), where the percentages are of those energies' mean size.", "method": "Plane-wave PAW DFT in our DFT code. rev-vdW-DF2 made the structures and vibrations, from starts that learned potentials proposed, and r²SCAN+rVV10, optB88-vdW and RPBE are single points on those structures. optB88-vdW is close kin to rev-vdW-DF2, so their agreement shows little, and RPBE has no dispersion, so it binds large fragments too weakly. A star marks what is adsorbed. Each fragment is alone in its cell on a clean face, where a film that grows is crowded and rough. Energies are electronic, with no zero-point energy unless they say so. The slab is Al32Ir32, with its lowest 32 atoms held, in a cell of 1.02 nm² by 25 Å, with a dipole correction. Its k-mesh is 2×2 shifted for structures and 3×3 for energies, which are extrapolated from a Gaussian smearing of 0.2 eV. Each energy had a search for lower electronic states. rev-vdW-DF2's also tested for a magnet, and the other methods have spin only where it found one. Wavenumbers are with the slab held still, so by the reduced mass the stretch of a bond to one of its atoms is too low, by up to about half where that atom is much the lighter. Reactants and products are each at their lowest found, and apart, from runs that aren't among those timed here. Atoms count as bonded within 1.22 times the sum of their covalent radii plus 0.1 Å, and hollows of different stacking aren't told apart.", "search": "The learned potential PET-MAD began 18 scans and 40 guesses with the bonds half made, and refined the lowest, which it also tried at 24 other places. Another learned potential climbed from 32 copies of the lowest tops. DFT tried 2 of the lowest paths, and a lower one may exist. Moves between sites and conformers are taken to be faster than the step. One calculator jumped between all these structures, which is the likely cause of any warning on its trajectory's energy.", "known_errors": ["Against 15 barriers of small molecules on Ru, Rh, Ir and NiAl, derived from measurements (three are those of functionals that match molecular beams, one of them RPBE), the mean absolute error was 0.41 eV (46% of the mean size) in rev-vdW-DF2, 0.50 (55%) in r²SCAN+rVV10, 0.35 (39%) in optB88-vdW and 0.16 (18%) in RPBE. On average rev-vdW-DF2 put the 7 from the gas 0.56 eV (77%) too low, the 5 splittings on the surface 0.29 eV (31%) too low and the 3 recombinations 0.28 eV (22%) too high. In rev-vdW-DF2, 29 differences between them of over 0.2 eV (0.87 on average) were 58% off, and 86% had the right sign. So rev-vdW-DF2 missed our pass mark (0.2 eV and 25%, with differences under 50% off and 85% right in sign). RPBE met it. Trends between faces are barely tested. No measured case had a halogen, a precursor or a large ligand, or was on Mo or a silicide.", "In all 26 whole reactions that were checked against tabulated enthalpies (of metal halides, carbonyls and RuO₄), all four methods put the way from the gaseous precursor to the film too far uphill, by a mean 1.6 to 1.9 eV a molecule (47% to 57% of the mean size). Their spread doesn't show this error, and how it's shared among the steps is unknown.", "A random 162 steps were searched again on PET-MAD alone, about three times as hard and from another seed. In rev-vdW-DF2 its top was over 0.1 eV lower (about 14% of a typical barrier) in 24, and that much higher in 11. Only 10 of the lower ones were converged saddles that lead to the products, and those were at most 0.5 eV lower.", "As a test of the program alone, VASP made r²SCAN+rVV10 single points on the same structures for 1099 steps of smaller fragments without spin. Its barriers differed from our DFT code's by a mean 0.004 eV (0.6% of their mean size), and by at most 0.03."], "outcome": "The top is a saddle that was converged on DFT's forces, with a negative curvature along its mode. DFT relaxations from its two sides gave the structures before and after it. Those could stop at 0.05 eV/Å, so either may be a shelf and no true minimum.", "top_above_the_reactants_eV": {"rev-vdW-DF2": 0.03, "r²SCAN+rVV10": 0.03, "optB88-vdW": 0.03, "RPBE": 0.09, "range": "0.06 eV, of values near zero (0.00 eV without RPBE)"}, "reaction_energy_eV": {"rev-vdW-DF2": -0.98, "r²SCAN+rVV10": -0.99, "optB88-vdW": -0.94, "RPBE": -0.96, "range": "0.05 eV, 5% of their mean size (0.05 eV without RPBE)", "signs": "agree"}, "rates": {"about": "By transition-state theory, at kT/h over the highest in free energy of the top and the two sides, with no tunnelling, diffusion or count of equivalent paths. Where two fragments meet, a constant is per site, and is to be multiplied by both coverages. The adsorbate's atoms vibrate harmonically on a rigid slab, with imaginary modes and those under 50 cm⁻¹ raised to that, which understates the entropy of what is loosely bound.", "°C": [200, 300, 400], "forward": {"rev-vdW-DF2_zero_point_change_to_the_top_eV": -0.04, "rev-vdW-DF2_prefactor_over_the_top_at_300_°C_per_s": "6.0e+12", "log10_rate_constant_per_s": {"rev-vdW-DF2": [12.8, 12.8, 12.9], "r²SCAN+rVV10": [12.8, 12.8, 12.9], "optB88-vdW": [12.9, 12.9, 12.9], "RPBE": [12.2, 12.4, 12.5], "range": [0.7, 0.5, 0.4], "range_without_RPBE": [0.1, 0.1, 0.0]}}, "backward": {"rev-vdW-DF2_zero_point_change_to_the_top_eV": 0.03, "rev-vdW-DF2_prefactor_over_the_top_at_300_°C_per_s": "1.2e+12", "log10_rate_constant_per_s": {"rev-vdW-DF2": [1.0, 2.9, 4.2], "r²SCAN+rVV10": [0.9, 2.8, 4.2], "optB88-vdW": [1.4, 3.3, 4.6], "RPBE": [0.6, 2.6, 4.0], "range": [0.8, 0.7, 0.6], "range_without_RPBE": [0.5, 0.5, 0.4]}}}, "in_rev-vdW-DF2": {"apart": {"IrHF5*": "Ir to 1 Ir; F to 1 Al (×4); H to 2 Al and 1 Ir", "IrF5*": "Ir to 1 Ir; F to 1 Al (×4)", "H*": "H to 1 Ir"}, "along_the_path": {"before": {"eV_against_the_top_on_the_structures_mesh": -0.05, "parting_Ir1–H7_Å": 1.77, "bonded": "Ir to 1 Ir; F to 1 Al (×4); H to 2 Al and 1 Ir"}, "top": {"eV_against_the_top_on_the_structures_mesh": 0.0, "parting_Ir1–H7_Å": 2.19, "bonded": "Ir to 1 Ir; F to 1 Al (×4); H to 2 Al and 1 Ir"}, "after": {"eV_against_the_top_on_the_structures_mesh": -1.08, "parting_Ir1–H7_Å": 4.08, "bonded": "Ir to 1 Ir; F to 1 Al (×4); H to 1 Ir"}}, "at_the_top": {"bonds_to_the_slab_Å": {"Ir1–Ir(s)": [2.59], "F2–Al(s)": [1.86], "F3–Al(s)": [1.87], "F5–Al(s)": [1.84], "F6–Al(s)": [1.84], "H7–Ir(s)": [1.62], "H7–Al(s)": [1.89, 1.89]}, "own_bonds_Å": {"Ir1–F2": 2.08, "Ir1–F3": 2.08, "Ir1–F4": 1.96, "Ir1–F5": 2.07, "Ir1–F6": 2.07}, "bader_charge_e": -2.56, "bader_charges_e": {"Ir1": 1.44, "F2": -0.75, "F3": -0.75, "F4": -0.55, "F5": -0.75, "F6": -0.75, "H7": -0.43}, "work_function_eV": {"clean": 5.22, "with_it": 6.63}, "d_band_centre_of_the_bonded_atoms_when_clean_eV": -1.69, "largest_move_of_a_slab_atom_Å": 0.48, "wavenumbers_cm-1": "166i 65 79 123 126 132 163 196 205 248 339 346 384 390 393 409 414 423 557 1110 1977", "structure_Å": "Ir1 0.00 0.00 2.20; F2 0.47 -2.03 2.16; F3 2.07 0.23 2.16; F4 -0.15 0.11 4.14; F5 -2.05 -0.22 2.14; F6 -0.48 2.01 2.14; H7 1.10 -0.78 0.46; Ir(s) -0.03 0.02 -0.39; Al(s) 0.81 -2.65 0.44; Al(s) 2.77 0.12 0.44; Al(s) -2.58 -0.05 0.38; Al(s) -0.81 2.45 0.38"}}, "run_times": ["a search for a fragment's poses with the learned potential PET-MAD (71 atoms): 686 s on 16 vCPUs (Intel Xeon).", "a search for a step's saddles with the learned potential PET-MAD (71 atoms): 628 s on 16 vCPUs (AMD EPYC).", "rev-vdW-DF2 search for a saddle and its ends in our DFT code, with the learned potential PET-MAD choosing the steps (71 atoms): 1,173 s on 16 vCPUs (Intel Xeon).", "rev-vdW-DF2 relaxation of a slab in our DFT code (64 atoms): 18 s on 16 vCPUs (AMD EPYC).", "rev-vdW-DF2 single point on a slab in our DFT code, with a search for lower electronic states, 3 runs (64 to 71 atoms): 13 to 170 s each on 16 vCPUs (AMD EPYC).", "r²SCAN+rVV10 single point on a slab in our DFT code, with a search for lower electronic states, 2 runs (64 to 71 atoms): 79 to 154 s each on 16 vCPUs (AMD EPYC).", "optB88-vdW single point on a slab in our DFT code, with a search for lower electronic states, 2 runs (64 to 71 atoms): 30 to 72 s each on 16 vCPUs (AMD EPYC, Intel Xeon).", "RPBE single point on a slab in our DFT code, with a search for lower electronic states, 2 runs (64 to 71 atoms): 19 to 69 s each on 16 vCPUs (AMD EPYC, Intel Xeon).", "searches for saddles and their ends with a learned potential, and not DFT (71 atoms): 25 s on one shared H100.", "rev-vdW-DF2 force constants of an adsorbate by finite differences in our DFT code, 2 runs (71 atoms): 335 to 402 s each on 16 vCPUs (AMD EPYC, Intel Xeon)."]}